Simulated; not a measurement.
{"formula": "LiYPd2P2", "space_group": "P-3m1", "property": "relaxed structure and formation energy", "method": {"name": "r²SCAN", "program": "dft", "known_error": "On compounds other than oxides and halides in our tests, it missed measured formation enthalpies by 0.06 eV per atom and volumes by 1.6% on average. Its competing phases and elements may have used any of our builds. Put on one zero, their energies agreed within 0.13 meV per atom in nine of ten, but about one magnetic run in fifty ended in another state."}, "notes": ["A learned potential took the relaxation's first steps, and DFT finished it. No distortion of lower symmetry was looked for, except any that an order of spins or orbitals brings, so the crystal may be unstable against one.", "The hull is built from a list of measured and predicted phases of these elements, in the same method. Most of those were relaxed by a learned potential and then loosely by DFT, which in a few left the potential's cell as it was.", "In our tests the cohesive energies of 22 transition metals missed by 0.4 eV per atom on average, and a compound carries its elements' errors in proportion.", "The states at the Fermi level are averaged over about 0.1 eV.", "Our list of phases has no other structure of this formula, so none was compared."], "values": {"formation_energy_eV_per_atom": -1.038, "energy_above_hull_meV_per_atom": 33, "cohesive_energy_eV_per_atom": 4.48, "band_gap_eV": 0.0, "states_at_fermi_level_per_eV_per_atom": 0.39, "unenhanced_sommerfeld_coefficient_mJ_per_K2_per_mol_of_atoms": 0.91, "density_g_per_cm3": 6.44, "volume_Å3_per_atom": 15.94, "magnetic_order": "none", "dimensions_of_bonding": 3, "is_polar": false, "nearest_neighbours_Å": {"Pd–P": 2.41, "Li–Pd": 2.64, "Y–P": 2.95}, "neighbours": {"Li": "6 Pd at 2.64 Å, 6 P at 2.82 Å and 2 Y at 3.26 Å [LiP₆ octahedron, angles 86 to 94°]", "Y": "6 P at 2.95 Å, 6 Pd at 3.18 Å and 2 Li at 3.26 Å [YP₆ octahedron]", "Pd": "4 P (3 at 2.41 and 1 at 2.65 Å), 3 Li at 2.64 Å and 3 Y at 3.18 Å", "P": "4 Pd (3 at 2.41 and 1 at 2.65 Å), 3 Li at 2.82 Å and 3 Y at 2.95 Å"}, "shortest_distances_of_other_pairs_Å": {"Pd–Pd": 3.3}, "lowest_mixture_of_other_formulas": [{"formula": "LiPd2P", "space_group": "Pnma", "share_of_atoms": 0.667, "formation_energy_eV_per_atom": -0.67, "structure_is_by_analogy": true}, {"formula": "YP", "space_group": "Fm-3m", "share_of_atoms": 0.333, "formation_energy_eV_per_atom": -1.872, "structure_is_from": "the Materials Project"}], "energy_above_that_mixture_meV_per_atom": 33}, "structure": {"cell": {"a": 4.117, "c": 6.512}, "sites": [["Li", "1a", 0, 0, 0], ["Y", "1b", 0, 0, 0.5], ["Pd", "2d", "1/3", "2/3", 0.1754], ["P", "2d", "1/3", "2/3", 0.7681]], "relaxed_in": "r²SCAN", "before_relaxation": {"source": "a calculated one, made by putting other elements into a structure from the Materials Project or the Crystallography Open Database and relaxing it with the learned potential PET-OMat", "space_group": "P-3m1", "cell": {"a": 4.15, "c": 6.454}, "sites": [["Li", "1a", 0, 0, 0], ["Y", "1b", 0, 0, 0.5], ["Pd", "2d", "1/3", "2/3", 0.1753], ["P", "2d", "1/3", "2/3", 0.769]]}}, "notes_on_the_results": {"notes": ["Through its 6 P, Li shares faces with 2 Y and 6 Pd, edges with 6 Li, and corners with 12 Y and 6 Pd. Through its 6 P, Y shares faces with 2 Li, edges with 6 Y and 6 Pd, and corners with 12 Li and 12 Pd. Through its 4 P, Pd shares faces with 3 Li, edges with 3 Y and 3 Pd, and corners with 3 Li, 6 Y and 6 Pd (Pd–P–Pd 118°).", "The formation energy is relative to bcc Li, hcp Y (ferromagnetic in r²SCAN, unlike the real metal; the moments lower that metal by about 40 meV per Y atom), fcc Pd (ferromagnetic in r²SCAN, unlike the real metal; the moments lower that metal by about 10 meV per Pd atom) and black P (measured enthalpies usually start from red P or else from white P, which lies higher).", "No lower state came from starting with parallel or opposed spins."]}, "run_times": {"relaxation_and_ground_state": ["The learned potential PET-MAD, first guess at the structure, which DFT may not use (6 atoms): 17 s on 4 vCPUs (Intel Xeon).", "r²SCAN single point, 11 runs: from 7 s (6 atoms, 450 k-points, light settings) to 28 s (12 atoms, 225 k-points, spin-polarised, light settings) on 4 vCPUs (Intel Xeon), summing to 2.6 min.", "r²SCAN single point, 2 runs (12 atoms, 288 k-points, spin-polarised, light settings): 14 to 17 s each on 16 vCPUs (Intel Xeon).", "r²SCAN relaxation (6 atoms, 450 k-points, 7 steps): 18 s on 4 vCPUs (Intel Xeon).", "r²SCAN single point with band energies (6 atoms, 576 k-points, bands at 258 k-points): 15 s on 4 vCPUs (Intel Xeon).", "Together these used 22 vCPU-minutes."]}}